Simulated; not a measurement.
{"formula": "EuOs4Sb12", "space_group": "Im-3", "property": "a calculation that gave no result", "of": "relaxed structure and ground state", "method": {"name": "optB88-vdW", "program": "VASP 6.6.1", "in_general": "The crystal is relaxed with density functional theory in VASP, a plane-wave PAW code, using optB88-vdW, a nonlocal van der Waals functional, with spin. DFT starts from a learned potential's guess (PET-MAD or PET-OMat) where that lies near the starting structure, and from the starting structure too where the guess goes far. A few collinear magnetic orders are tried wherever a moment survives, and the relaxation keeps the starting symmetry unless such an order lowers it. All this is at 0 K, for perfectly ordered crystals, without zero-point energy, spin–orbit coupling or a Hubbard U. VASP gives the energies, forces and stresses, and our own optimiser moves the atoms and the cell, with the stress corrected for the finite cutoff."}, "notes": ["Its times may leave out other runs that it had begun."], "structure": {"relaxed_in": null, "starting_structure": "a calculated one from the Materials Project", "before_relaxation": {"space_group": "Im-3", "cell": {"a": 9.659}, "sites": [["Eu", "2a", 0, 0, 0], ["Os", "8c", 0.25, 0.25, 0.25], ["Sb", "24g", 0, 0.1569, 0.3396]]}}, "notes_on_the_results": {"notes": ["The electrons did not reach self-consistency."]}, "run_times": {"this_calculation": ["VASP, optB88-vdW single point, 9 runs (spin-polarised): from 3.1 min (17 atoms, 3×3×3 k-mesh, light settings) to 6.5 h (34 atoms, 128 k-points) on 32 vCPUs, summing to 17 h.", "The learned potential PET-OMat, finite-difference Hessian to precondition DFT's relaxation (17 atoms): 7 s on 4 vCPUs (Intel Xeon).", "VASP, optB88-vdW relaxation (17 atoms, 4×4×4 k-mesh, spin-polarised, 3 steps): 12 min on 32 vCPUs (AMD EPYC).", "VASP, optB88-vdW single point, unfinished (68 atoms, 64 k-points, spin-polarised): 10 h on 32 vCPUs (Intel Xeon).", "VASP, optB88-vdW single point with band energies, with its SCF unconverged, 2 runs (17 atoms, 256 k-points, spin-polarised): 32 min to 2.3 h each on 32 vCPUs (AMD EPYC).", "VASP, check of an input that wasn't run, unfinished: 2 s on 32 vCPUs (AMD EPYC).", "Together these used 955 vCPU-hours."]}}